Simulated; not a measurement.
{"formula": "Ti4VSi3", "space_group": "I4/mcm", "property": "electric field gradients and quadrupole couplings", "method": {"name": "r²SCAN", "program": "dft", "known_error": "In our tests on 74 crystals, 83 quadrupole couplings of various elements lay typically 10% from the measured ones, and within 25% four times in five, though small ones can be far off."}, "notes": ["The gradients are for atoms at rest. Vzz is the tensor's principal value of largest size. A coupling is the size of eQVzz/h, for the isotope's tabulated quadrupole moment Q (Stone, IAEA, INDC(NDS)-0833, 2021). A site's number counts its element's sites in the structure's order."], "caution": "Some of these results are doubtful; see the notes after them.", "values": {"sites": {"Ti": {"Vzz_1e21_V_per_m2": -0.94, "asymmetry": 0.87, "isotope": "49Ti", "quadrupole_coupling_size_MHz": 5.63, "highest_NQR_line_MHz": 1.11}, "V": {"Vzz_1e21_V_per_m2": -3.46, "asymmetry": 0.0, "Vzz_axis": "along c (towards a neighbouring V)", "isotope": "51V", "quadrupole_coupling_size_MHz": 4.34, "highest_NQR_line_MHz": 0.931}, "Si1": {"Vzz_1e21_V_per_m2": 3.19, "asymmetry": 0.0}, "Si2": {"Vzz_1e21_V_per_m2": 2.11, "asymmetry": 0.98}}}, "structure": {"cell": {"a": 9.793, "c": 4.891}, "sites": [["Ti", "16k", 0.0807, 0.2202, 0], ["V", "4b", 0, 0.5, 0.25], ["Si", "4a", 0, 0, 0.25], ["Si", "8h", 0.1561, 0.6561, 0]], "relaxed_in": "r²SCAN", "starting_structure": "a calculated one from the Alexandria database"}, "ground_state": {"method": "r²SCAN", "program": "dft", "energy_above_hull_meV_per_atom": 20, "magnetic_order": "none"}, "notes_on_the_results": {"notes": ["By Löwdin's projections, V's d orbitals hold 4.01 electrons, and dxy + dx²−y² − (dxz + dyz)/2 − dz² is −0.20, with z along the axis of Vzz. These counts move charge from anions to cations, so they compare only between sites with like neighbours, and to about 0.03 electron. A positive imbalance makes Vzz more positive, but uneven p orbitals, which aren't counted, often outweigh it.", "At Ti, Si1 and Si2, a coarser mesh of k-points may change the gradient by up to a quarter, or by 0.04 × 10²¹ V/m² where it is small.", "Where the asymmetry is near 1, Vzz's sign and axis say little."]}, "run_times": {"this_property": ["r²SCAN single point with electric field gradients (16 atoms, 1,029 k-points): 11 s on 16 vCPUs (AMD EPYC).", "r²SCAN single point with electric field gradients (16 atoms, 360 k-points): 23 s on 4 vCPUs (AMD EPYC).", "r²SCAN single point (16 atoms, 360 k-points): 37 s on 4 vCPUs (AMD EPYC).", "Together these used 6.9 vCPU-minutes."]}}